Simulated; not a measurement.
{"formula": "AgMgBr3", "space_group": "P-31m", "property": "band gap", "method": {"name": "HSE06, without phonons or spin–orbit coupling, but for the values that name the coupling", "program": "dft", "known_error": "In our tests on 80 compounds of Cu or Ag, HSE06 missed the measured gap by 0.35 eV on average, and was usually too narrow."}, "caution": "The crystal's structure or ground state is in some doubt; see the notes after the results.", "values": {"band_gap_eV": 4.0, "gap_type": "indirect", "valence_top_at": "A", "conduction_bottom_at": "Γ", "least_direct_gap_eV": 4.07, "least_direct_gap_at": "Γ", "band_gap_with_spin_orbit_eV": 3.94}, "structure": {"cell": {"a": 6.96, "c": 6.282}, "sites": [["Ag", "2e", 0, 0, 0.2399], ["Mg", "2c", "1/3", "2/3", 0], ["Br", "6k", 0.3727, 0, 0.2449]], "relaxed_in": "r²SCAN+rVV10", "starting_structure": "a calculated one from the Alexandria database"}, "ground_state": {"method": "r²SCAN+rVV10", "program": "dft", "energy_above_hull_meV_per_atom": 41, "band_gap_eV": 3.26, "magnetic_order": "none"}, "notes_on_the_results": {"notes": ["The gap with spin–orbit coupling is HSE06's, less the 0.06 eV that the coupling takes from the gap in r²SCAN on this structure.", "The remaining notes are on the crystal's structure and ground state.", "The crystal's strongest bonds, judged by their lengths, formed layers before its relaxation, and now form a three-dimensional network."]}, "run_times": {"this_property": ["HSE06 single point with band energies (10 atoms, 3×3×3 k-mesh, bands at 4 k-points): 18 s on 16 vCPUs (Intel Xeon).", "r²SCAN single point, 2 runs (10 atoms): 10 s (4×4×4 k-mesh) and 16 s (150 k-points) on 4 vCPUs (Intel Xeon).", "r²SCAN single point with band energies, 2 runs (10 atoms, 4×4×4 k-mesh): 14 s (bands at 12 k-points) and 23 s (bands at 48 k-points) on 4 vCPUs (Intel Xeon).", "r²SCAN+SOC single point with band energies (10 atoms, 4×4×4 k-mesh, with a search for the band edges over many further k-points): 11 s on 16 vCPUs (Intel Xeon).", "Together these used 12 vCPU-minutes.", "Of these, the runs added for a study of the band edges with spin–orbit coupling (methods run: r²SCAN, r²SCAN+SOC) used 7.1 vCPU-minutes.", "A calculation may also rest on runs that weren't added for it."]}}